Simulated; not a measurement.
{"material": "ZnO with Co on 8.33% of the cation sites, stress-free", "wanted": "its permittivity, stiffness and piezoelectric constants", "series": ["ZnO with 4 X on cation sites, in a cell of 48 formula units, stress-free: the element X changes", "ZnO with n Co on cation sites, in a cell of 48 formula units, stress-free: the number n changes"], "method": "Plane-wave PAW DFT in our DFT code, at 0 K, in a neutral periodic cell of 48 formula units, Zn44Co4O48, with a smooth cutoff centred at 570 eV (510 in HSE06). Structures were searched with the learned potential PET-MAD, and relaxed on the forces of r²SCAN+rVV10. The cations are in one fixed quasi-random arrangement. The cell's a and c are relaxed, and it keeps its hexagonal shape. The moments of Co start high and parallel, and there is no Hubbard U. Values in r²SCAN, PBEsol, LDA and HSE06 are each relaxed again in that functional, on its own lattice. Gaps are between the last filled and the first empty level on four k-points that include Γ, after a search for lower electronic states. Optical permittivities and Born charges are by perturbation theory, on k-points that our DFT code refines. The ions' harmonic response, the stiffness and the Berry phases are by finite differences on a shifted 2×2×2 k-mesh, and in HSE06 on those four points.", "definitions": "Permittivities are relative and at fixed strain, stiffnesses are at fixed field, and piezoelectric constants are the proper ones. All are those of one domain, with no part from moving walls, hopping defects or a change of phase. Axis 3 is c, from a cation to the anion that it bonds along c, and the tensors are averaged about it. d33f = e33/C33 and e31f = e31 − e33·C13/C33 are a clamped film's, kt² = e33²/(e33² + ε₀·ε33·C33), and the sound speed is the longitudinal one at open circuit. The effective polar frequency is that at which one vibration with all the Born charges' strength would give the ions' part of the permittivity. The shifts are means along axis 3, for a field or a strain along it, and linearity is tested only there. Coordinations are Hoppe's effective ones.", "known_errors": ["Mean errors of r²SCAN+rVV10 against measurements at room temperature, with marks that were set beforehand: undoped wurtzites' stiffness, 5% on 15 values (mark 10%); undoped wurtzites' piezoelectric constants, 17% on 6 values (mark 20%); undoped wurtzites' static permittivity, 8% on 5 values (mark 15%); d33 in wurtzite alloys other than AlScN, 57% on 4 values (mark 30%), which misses; their gain in d33, 37% on 6 changes with doping (mark 50%); wurtzites' optical permittivity, 12% on 11 values (mark 10%) and 37% on 5 changes with doping (mark 50%), which misses.", "For ZnO and its alloys alone, the sizes were off by these amounts: static permittivity +12 to +18% (2 values); constants e +9 to +43% (3 values); constants d +71 to +122% (2 values); stiffness −19 to +14% (5 values); optical permittivity +13 to +20% (7 values).", "Most alloys' measured values are films' or resonators', and laboratories differ by up to about half, so that error may not all be the method's. Strained films, GaN's piezoelectric constants and hosts other than AlN, GaN and ZnO weren't checked against measurements.", "Against denser k-meshes, in three alloys, the semilocal permittivities, stiffnesses and e33 moved by 0.2% at most, and the shears' e by under 2%.", "In 8 polar cells VASP, along our DFT code's patterns of shifts, differed on average by 12.6% in the ions' part of ε33, 1.2% in e33 and 0.3% in C33.", "In 12 nitride alloys, the standard deviation between two or three quasi-random arrangements was 0 to 8% in e33, 1 to 12% in d33f and 0 to 5% in ε33."], "phases": {"wurtzite": {"static_permittivity_33": {"HSE06": 8.99}, "static_permittivity_11": {"HSE06": 8.09}, "optical_permittivity_33": {"HSE06": 3.8}, "optical_permittivity_11": {"HSE06": 3.75}, "e33_C_per_m2": {"HSE06": 1.14}, "e31_C_per_m2": {"HSE06": -0.55}, "e15_C_per_m2": {"HSE06": -0.42}, "d33_pm_per_V": {"HSE06": 9.9}, "d31_pm_per_V": {"HSE06": -4.8}, "d15_pm_per_V": {"HSE06": -10.1}, "d33f_pm_per_V": {"HSE06": 5.24}, "e31f_C_per_m2": {"HSE06": -1.1}, "thickness_coupling_kt2_percent": {"HSE06": 7.0}, "C33_GPa": {"HSE06": 217}, "C11_GPa": {"HSE06": 212}, "C12_GPa": {"HSE06": 122}, "C13_GPa": {"HSE06": 105}, "C44_GPa": {"HSE06": 42}, "sound_speed_along_c_km_per_s": {"HSE06": 6.45}, "gap_eV": {"r²SCAN+rVV10": 0.03, "r²SCAN": 0.07, "PBEsol": 0.0, "LDA": 0.0, "HSE06": 1.95}, "lattice_constants_A": {"r²SCAN+rVV10": [3.226, 5.197], "r²SCAN": [3.236, 5.212], "PBEsol": [3.227, 5.213], "LDA": [3.184, 5.151], "HSE06": [3.251, 5.22]}, "no_value": {"r²SCAN+rVV10": "Its gap is under 0.3 eV, so no response was calculated.", "r²SCAN": "Its gap is under 0.3 eV, so no response was calculated.", "PBEsol": "Its gap is under 0.3 eV, so no response was calculated.", "LDA": "Its gap is under 0.3 eV, so no response was calculated."}, "what_explains_them_in_r²SCAN+rVV10": {"c_over_a": 1.611, "mean_u": 0.3797, "least_and_most_buckling_of_a_column_A": [0.62, 0.63], "volume_per_cation_site_A3": 23.41, "density_g_per_cm3": 5.734, "by_element": {"Zn": {"coordination": 4.0, "bond_A": 1.966, "bader_charge_e": 1.29}, "Co": {"coordination": 4.0, "bond_A": 1.97, "bader_charge_e": 1.28}, "O": {"coordination": 4.0, "bond_A": 1.967, "bader_charge_e": -1.29}}, "moment_muB": 12.0}}}, "changes": {"from": "ZnO, stress-free", "the wurtzite phase's static permittivity along c": {"HSE06": -0.05, "methods_agree_on_the_sign": "only one method"}, "the wurtzite phase's e33, in C/m²": {"HSE06": -0.02, "methods_agree_on_the_sign": "only one method"}, "the wurtzite phase's d33 with its plane clamped, in pm/V": {"HSE06": -0.06, "methods_agree_on_the_sign": "only one method"}, "the wurtzite phase's thickness coupling kt², in %": {"HSE06": -0.1, "methods_agree_on_the_sign": "only one method"}, "the wurtzite phase's C33, in GPa": {"HSE06": -2, "methods_agree_on_the_sign": "only one method"}}, "r²SCAN+rVV10_structure_of_the_wurtzite_phase": {"cell_A": [[9.677, 0.0, 0.0], [0.0, 11.174, 0.0], [0.0, 0.0, 10.393]], "fractional_positions": {"Zn": "0.0000 0.0000 0.0001; 0.1666 0.2500 0.0001; 0.0001 0.1667 0.2502; 0.1667 0.4166 0.2501; 0.0001 0.0000 0.5002; 0.1667 0.2500 0.5002; 0.9999 0.1667 0.7501; 0.1664 0.4167 0.7503; 0.9999 0.5001 0.0001; 0.1666 0.7500 0.0001; 0.0000 0.6667 0.2502; 0.1666 0.9165 0.2501; 0.0002 0.4999 0.5002; 0.1668 0.7499 0.5002; 0.9999 0.6667 0.7501; 0.1667 0.9168 0.7501; 0.3333 0.0000 0.0001; 0.4999 0.2503 0.9996; 0.3334 0.1668 0.2500; 0.5002 0.4166 0.2500; 0.5001 0.2497 0.5000; 0.3333 0.1665 0.7501; 0.3335 0.4999 0.9998; 0.4999 0.7501 0.0000; 0.3334 0.6666 0.2502; 0.5001 0.9166 0.2501; 0.5002 0.7499 0.5001; 0.3332 0.6669 0.7502; 0.4999 0.9168 0.7499; 0.6666 0.0000 0.0000; 0.8333 0.2500 0.0001; 0.6666 0.1667 0.2499; 0.8334 0.4167 0.2500; 0.6668 0.0000 0.5001; 0.8334 0.2500 0.5000; 0.6666 0.1667 0.7502; 0.8332 0.4167 0.7501; 0.6663 0.4998 0.9997; 0.8334 0.7501 0.0001; 0.8334 0.9167 0.2501; 0.6671 0.5002 0.4999; 0.8333 0.7500 0.5000; 0.6667 0.6668 0.7502; 0.8333 0.9167 0.7501", "Co": "0.3333 0.9999 0.4995; 0.4995 0.4170 0.7482; 0.3337 0.4998 0.4999; 0.6667 0.6666 0.2494", "O": "0.0000 0.0000 0.1899; 0.1666 0.2500 0.1898; 0.0001 0.1666 0.4400; 0.1666 0.4165 0.4398; 0.0000 0.0001 0.6899; 0.1666 0.2500 0.6899; 0.9999 0.1667 0.9399; 0.1666 0.4167 0.9401; 0.0000 0.5000 0.1899; 0.1667 0.7499 0.1899; 0.0001 0.6666 0.4400; 0.1663 0.9164 0.4397; 0.9999 0.4999 0.6899; 0.1666 0.7501 0.6899; 0.0000 0.6667 0.9398; 0.1666 0.9167 0.9400; 0.3334 0.0000 0.1901; 0.5000 0.2500 0.1896; 0.3333 0.1670 0.4396; 0.5007 0.4163 0.4398; 0.3332 0.0000 0.6900; 0.4999 0.2495 0.6896; 0.3333 0.1666 0.9399; 0.4998 0.4167 0.9393; 0.3335 0.4999 0.1899; 0.4996 0.7502 0.1897; 0.3335 0.6668 0.4399; 0.5005 0.9164 0.4398; 0.3323 0.5005 0.6901; 0.5000 0.7500 0.6899; 0.3333 0.6667 0.9400; 0.5000 0.9167 0.9398; 0.6667 0.0000 0.1898; 0.8334 0.2500 0.1899; 0.6668 0.1666 0.4397; 0.8336 0.4167 0.4398; 0.6667 0.0001 0.6899; 0.8333 0.2500 0.6898; 0.6667 0.1667 0.9399; 0.8333 0.4167 0.9398; 0.6667 0.4996 0.1895; 0.8338 0.7502 0.1898; 0.6667 0.6667 0.4399; 0.8334 0.9167 0.4399; 0.6671 0.5003 0.6896; 0.8333 0.7501 0.6899; 0.6667 0.6667 0.9400; 0.8333 0.9167 0.9398"}}, "run_times": ["one phase's search with PET-MAD, and its r²SCAN+rVV10 relaxations in our DFT code, 2 runs (96 atoms): 88 to 270 s each on 8 vCPUs (AMD EPYC, Intel Xeon).", "r²SCAN+rVV10 relaxations and responses to fields and strains, for 1 phase, in our DFT code (96 atoms): 463 s on 16 vCPUs (AMD EPYC).", "the phases relaxed again in r²SCAN, in our DFT code, with steps from PET-MAD (96 atoms): 69 s on 8 vCPUs (AMD EPYC).", "r²SCAN relaxations and responses to fields and strains, for 1 phase, in our DFT code (96 atoms): 240 s on 16 vCPUs (Intel Xeon).", "the phases relaxed again in PBEsol, in our DFT code, with steps from PET-MAD (96 atoms): 72 s on 8 vCPUs (Intel Xeon).", "PBEsol relaxations and responses to fields and strains, for 1 phase, in our DFT code (96 atoms): 149 s on 16 vCPUs (AMD EPYC).", "the phases relaxed again in LDA, in our DFT code, with steps from PET-MAD (96 atoms): 231 s on 8 vCPUs (Intel Xeon).", "LDA relaxations and responses to fields and strains, for 1 phase, in our DFT code (96 atoms): 332 s on 16 vCPUs (AMD EPYC).", "HSE06 relaxations and responses to fields and strains, for 1 phase, in our DFT code (96 atoms): 713 s on one H100."]}